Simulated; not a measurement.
{"formula": "Gd3(SeO3)4F", "space_group": "P6_3mc", "property": "band gap and magnetic moments under pressure", "method": {"name": "r²SCAN, from cells of slightly less and more volume with the shape and atoms relaxed, at 0 K", "program": "dft", "known_error": "In our tests of r²SCAN on nine mostly stiff crystals without moments, the gap's dE/d ln V was on average 1.0 eV from the measured one and its dE/dP 7 meV per GPa, though a soft crystal's error per GPa can be many times that, and those tests say nothing of a magnet's slopes."}, "notes": ["The remaining notes are on the crystal's structure and ground state.", "The gap in r²SCAN is typically 20 to 30% too narrow, by our tests.", "r²SCAN can choose the wrong magnetic order, or give one to a crystal that really has none."], "caution": "Some of these results are doubtful; see the notes after them.", "structure": {"cell": {"a": 10.463, "c": 6.916}, "sites": [["Gd", "6c", 0.4624, 0.5376, 0], ["Se", "2b", "1/3", "2/3", 0.4334], ["Se", "6c", 0.1556, 0.8444, 0.769], ["O", "6c", 0.1831, 0.8169, 0.004], ["O", "6c", 0.4177, 0.5823, 0.3224], ["O", "12d", 0.0821, 0.4156, 0.697], ["F", "2b", "1/3", "2/3", 0.9517]], "relaxed_in": "r²SCAN", "starting_structure": "a calculated one from the Materials Project"}, "values": {"gap_slope_with_pressure_meV_per_GPa": null, "gap_slope_with_log_volume_eV": null, "least_direct_gap_slope_with_log_volume_eV": null, "log_moment_slope_with_log_volume": 0.01, "hydrostatic_bulk_modulus_GPa": 53.0}, "ground_state": {"method": "r²SCAN", "program": "dft", "energy_above_hull_meV_per_atom": 0, "band_gap_eV": 4.34, "magnetic_order": "ferromagnetic", "kind_of_order_is_decided_in_this_method": false}, "notes_on_the_results": {"notes": ["With 2% less and more volume (steps of 0.02 in ln V), and the shape and atoms relaxed, in the same magnetic order, the pressure changes by +1.11 and −1.01 GPa, which is a bulk modulus of 53.0 GPa. Each 1% of volume changes a by 0.33% and c by 0.34%.", "The r²SCAN gap changes by +6 meV when squeezed and by −21 meV when stretched. Those make no single slope. The squeezed side alone gives a dE/d ln V of −0.31 eV and the stretched side −1.04, and neither counts as a result.", "The least direct gap changes by −6 meV when squeezed and by −29 meV when stretched. Those make no single slope. The squeezed side alone gives a dE/d ln V of 0.28 eV and the stretched side −1.46, and neither counts as a result.", "The integral of the spin density's size, which is 1.06 μB per atom, changes by −0.02% when squeezed and by +0.02% when stretched, so d ln m/d ln V is 0.01. The net moment doesn't change.", "The remaining notes are on the crystal's structure and ground state.", "The magnetic order is undecided, since the lowest states are too close to rank with confidence."]}, "run_times": {"this_property": ["r²SCAN relaxation in a fixed cell, 5 runs (40 atoms, 96 k-points, spin-polarised): from 68 s (3 steps) to 5.8 min (5 steps) on 16 vCPUs, summing to 14 min.", "r²SCAN single point with band energies, 3 runs (40 atoms, 96 k-points, spin-polarised): from 57 s (bands at 30 k-points) to 2.4 min (bands at 29 k-points) on 16 vCPUs, summing to 4.8 min.", "Together these used 5.0 vCPU-hours."]}}